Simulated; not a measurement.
{"formula": "NaGa(SO4)2", "space_group": "C2/m", "property": "effective masses", "method": {"name": "r²SCAN without spin–orbit coupling or phonons, as the bare bands' conductivity masses, averaged over each edge's carriers at 300 K", "program": "The DFT code and BoltzTraP2 26.3.1", "known_error": "In our tests against HSE06 with spin–orbit coupling, r²SCAN's mean masses were 8% off for the electrons of 12 semiconductors and 13% off for the holes of nine, which were mostly too light."}, "notes": ["A carrier's mass is the harmonic mean over directions.", "The distance to the next band is the least at one k-point, among the states within 0.1 eV of the edge.", "Coordinates of k are in the reciprocal axes of the conventional cell.", "The remaining notes are on the crystal's structure and ground state.", "The gap in r²SCAN is typically 20 to 30% too narrow, by our tests."], "values": {"electron_mass_mₑ": 0.68, "electron_masses_by_direction_mₑ": {"along b": 0.43, "along a": 0.85, "normal to the ab plane": 1.1}, "electron_density_of_states_mass_mₑ": 0.72, "effective_density_of_conduction_states_at_300_K_per_cm3": 1.5e+19, "conduction_bottom_at": "Γ", "distance_to_the_next_conduction_band_eV": 2.34, "hole_mass_mₑ": 2.2, "hole_masses_by_direction_mₑ": {"at 14° from [10−1]": 1.6, "along b": 1.6, "at 7° from [101]": 12}, "hole_density_of_states_mass_mₑ": 2.9, "effective_density_of_valence_states_at_300_K_per_cm3": 1.2e+20, "valence_top_at": "zone-boundary point k = (1, 0, 0)", "distance_to_the_next_valence_band_eV": 0.26}, "structure": {"cell": {"a": 7.898, "b": 5.123, "c": 7.075, "beta": 92.18}, "sites": [["Na", "2a", 0, 0, 0], ["Ga", "2c", 0, 0, 0.5], ["S", "4i", 0.362, 0, 0.7181], ["O", "4i", 0.2407, 0, 0.5536], ["O", "4i", 0.286, 0, 0.8995], ["O", "8j", 0.0273, 0.2636, 0.2985]], "relaxed_in": "r²SCAN", "starting_structure": "a calculated one from the Materials Project"}, "ground_state": {"method": "r²SCAN", "program": "dft", "energy_above_hull_meV_per_atom": 0, "magnetic_order": "none"}, "run_times": {"this_property": ["r²SCAN single point with band energies (12 atoms, 60 k-points, bands at 105 k-points): 8 s on 4 vCPUs (AMD EPYC).", "r²SCAN single point with band energies, 4 runs (12 atoms, 60 k-points): from 6 s (bands at 320 k-points) to 10 s (bands at 293 k-points) on 16 vCPUs (AMD EPYC), summing to 31 s.", "BoltzTraP2, band interpolation and Boltzmann transport (12 atoms, 3 bands, 615 irreducible k-points): 7 s on 4 vCPUs (Intel Xeon).", "Together these used 9.3 vCPU-minutes."]}}